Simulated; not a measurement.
{"formula": "Zr3Al3C5", "space_group": "P6_3/mmc", "property": "a calculation that gave no result", "of": {"calculation": "a search for hops in a learned potential", "settings": {"ion": "Al", "by": "vacancy"}}, "method": {"name": "a search for hops in a learned potential, for the crystal as relaxed in r²SCAN", "program": "UPET 0.3.1, and the DFT code"}, "structure": {"cell": {"a": 3.348, "c": 27.636}, "sites": [["Zr", "2a", 0, 0, 0], ["Zr", "4f", "1/3", "2/3", 0.5955], ["Al", "2b", 0, 0, 0.25], ["Al", "4f", "1/3", "2/3", 0.1774], ["C", "2c", "1/3", "2/3", 0.25], ["C", "4e", 0, 0, 0.1525], ["C", "4f", "1/3", "2/3", 0.0502]], "relaxed_in": "r²SCAN", "starting_structure": "a calculated one from the Materials Project"}, "ground_state": {"method": "r²SCAN", "program": "dft", "energy_above_hull_meV_per_atom": 0, "magnetic_order": "none"}, "notes_on_the_results": {"notes": ["No barrier is given for Al by vacancies, since the search in the learned potential failed to reach the saddle of a hop that may decide the barrier, and a second search, in PET-OMat, gave no sound path either. So DFT had no sound path to calculate. The search ran in the learned potential PET-MAD, in a supercell of 154 atoms that repeats every 8.9 Å, with the crystal's lattice held. The vacancy and its saddles were then relaxed again in a cell of 308 atoms (8.9 Å), whose energies are given. In PET-MAD the perfect supercell is slightly unstable: relaxed from small random shifts, its atoms end up to 0.15 Å from their sites, and its energy falls by 0.3 meV per atom, or 0.05 eV in all. The hops are those of the distorted supercell, with one of each kind standing for the rest. The vacancy is lowest at Al2. It is 1.20 eV higher at Al1. Energies are counted from the vacancy's lowest form. The vacancy's lowest hop is one from Al2 to Al2, of 3.35 Å along a, with its saddle at 2.15 eV. Of 4 candidate hops, 1 was followed to a saddle. As the potential relaxes them, without DFT, the hops that it followed to a saddle cross the crystal in the ab plane at 2.15 eV, which is at best an upper limit. That figure doesn't count as a value. Halfway along, and roughly relaxed by the potential in the smaller cell, one hop whose saddle wasn't reached lies at 1.59 eV. The search broke down there, so that is no result. The search was then repeated with PET-OMat as the potential. As the potential relaxes them, without DFT, the hops that it followed to a saddle cross the crystal in the ab plane at 2.08 eV, which fails a check and may be far off. That figure doesn't count as a value. Every barrier, place, length and energy here, but the perfect crystal's, comes from structures that the learned potential relaxed and DFT didn't. Fixed settings of the search for hops, unless a run says otherwise: BFGS relaxes the defect's forms to 0.015 eV/Å or for 150 steps, whichever comes first. A band starts with 5 to 9 images between its ends, and has springs of 1 eV/Å² and the improved tangent. FIRE moves it to 0.3 eV/Å or for 25 steps, and then, with its top image climbing and looser limits for the others, to 0.04 eV/Å or for 80 steps. A band that passes a resting place is split there. A top image that hasn't settled is then moved on its own, by BFGS. A hop is given up if its ends relax to other places, if over 0.12 eV/Å is left on its top image, or if an atom jumps over 2.2 Å between images. In a larger cell BFGS relaxes each form and saddle to 0.01 eV/Å or for 110 steps, with a saddle kept from moving along its band. Any band still running 120 minutes into the search is stopped, and so is any relaxation at 180 minutes. Within one search, any second potential only recalculates the energies, with no atom moved, and its figures aren't given here."]}, "run_times": {"this_calculation": ["The learned potential PET-MAD, relaxations and nudged elastic bands for a vacancy's hops (153 atoms, at least 1 path, minima and saddles relaxed again with 307 atoms): 3.4 min on 16 vCPUs (Intel Xeon).", "The learned potential PET-OMat, relaxations and nudged elastic bands for a vacancy's hops (153 atoms, at least 2 paths, minima and saddles relaxed again with 307 atoms): 5.8 min on 16 vCPUs (Intel Xeon).", "Together these used 2.5 vCPU-hours."]}}